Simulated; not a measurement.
{"formula": "Na2CaNpSe4", "space_group": "P2/m", "property": "effective masses", "method": {"name": "r²SCAN+rVV10 without spin–orbit coupling or phonons, as the bare bands' conductivity masses, averaged over each edge's carriers at 300 K", "program": "The DFT code and BoltzTraP2 26.3.1", "known_error": "We have no test on magnets or on bands as narrow as its electrons', whose masses depend strongly on the functional, and whose real carriers often hop as small polarons."}, "notes": ["A carrier's mass is the harmonic mean over directions.", "The distance to the next band is the least at one k-point, among the states within 0.1 eV of the edge.", "The moments are held in their order, which a real crystal may have lost at 300 K. Another order, even of nearly the same energy, can halve or double a heavy mass.", "Values are capped at 50 mₑ. A heavier mass is only rough, and the interpolation's noise can make it far too light.", "In reality an actinide's 5f bands are much changed by spin–orbit coupling and by correlation, which are left out, so the figures for any edge that is made of them are only a rough guide.", "The remaining notes are on the crystal's structure and ground state.", "A partly filled 5f shell has several states in r²SCAN, and a calculation can end in one that is up to 0.1 eV per atom above the lowest, with another gap and another ranking of the magnetic orders.", "The ground state's moments on neptunium are the spins alone, without the orbital moments that spin–orbit coupling brings. The real moments on neptunium, and their order, may be quite different, or they may vanish.", "r²SCAN puts the filled 5f levels of neptunium too high and the empty ones too low, so the real gap may be much wider than r²SCAN's.", "With spin–orbit coupling a gap in r²SCAN+rVV10 is usually too narrow, so it needn't be nearer the real one than the gap without.", "r²SCAN+rVV10 can choose the wrong magnetic order, or give one to a crystal that really has none."], "caution": "Some of these results are doubtful; see the notes after them.", "values": {"electron_mass_mₑ": 4.2, "electron_masses_by_direction_mₑ": {"along a": 2.7, "along b": 2.8, "normal to the ab plane": "over 50"}, "electron_density_of_states_mass_mₑ": 4.3, "effective_density_of_conduction_states_at_300_K_per_cm3": 2.2e+20, "distance_to_the_next_conduction_band_of_its_spin_eV": 0.0, "hole_mass_mₑ": 1.5, "hole_masses_by_direction_mₑ": {"along b": 0.57, "along a": 3.7, "normal to the ab plane": "over 50"}, "hole_density_of_states_mass_mₑ": 2.4, "effective_density_of_valence_states_at_300_K_per_cm3": 9.5e+19, "distance_to_the_next_valence_band_of_its_spin_eV": 0.08}, "structure": {"cell": {"a": 7.198, "b": 4.186, "c": 7.221, "beta": 109.05}, "sites": [["Na", "1a", 0, 0, 0], ["Na", "1e", 0.5, 0.5, 0], ["Ca", "1f", 0, 0.5, 0.5], ["Np", "1g", 0.5, 0, 0.5], ["Se", "2m", 0.2576, 0, 0.7327], ["Se", "2n", 0.264, 0.5, 0.2661]], "relaxed_in": "r²SCAN+rVV10", "starting_structure": "a calculated one from the Alexandria database"}, "ground_state": {"method": "r²SCAN+rVV10", "program": "dft", "energy_above_hull_meV_per_atom": null, "magnetic_order": "antiferromagnetic", "kind_of_order_is_decided_in_this_method": false}, "notes_on_the_results": {"notes": ["Electrons: 2.74 mₑ along a, 2.82 along b and over 640 normal to the ab plane, with a harmonic mean of 4.17. Their density-of-states mass, with all bands and valleys, is 4.30 mₑ. At the edge's own wavevector, the next band of its spin lies 0.06 eV higher. Among the states within 0.1 eV of the edge, that vertical distance falls to zero.", "Holes: 0.57 mₑ along b, 3.67 along a and over 480 normal to the ab plane, with a harmonic mean of 1.48. Their density-of-states mass, with all bands and valleys, is 2.43 mₑ. At the edge's own wavevector, the next band of its spin lies 0.16 eV lower. Among the states within 0.1 eV of the edge, that vertical distance falls to about 0.08 eV.", "The gap of these bands, 1.01 eV, is well under HSE06's, 1.96, so their edges may be other states than the real ones, or have other shapes.", "The magnetic cell is twice as large as the crystal's primitive cell. That folds the bands, so the next band can be the same one, brought from another wavevector.", "The remaining notes are on the crystal's structure and ground state.", "The magnetic order is undecided, since the states that were compared may fill their orbitals differently.", "Two rougher runs on one structure, from the same starting spins, ended 23 meV per atom apart, probably in different states of the electrons, so the differences between the crystal's magnetic orders are in doubt."]}, "run_times": {"this_property": ["r²SCAN+rVV10 single point with band energies, 5 runs (16 atoms, 96 k-points, spin-polarised): from 4.5 min (bands at 44 k-points) to 10 min (bands at 256 k-points) on 16 vCPUs (Intel Xeon), summing to 34 min.", "BoltzTraP2, band interpolation and Boltzmann transport (16 atoms, 14 bands, 547 irreducible k-points): 5 s on 4 vCPUs (AMD EPYC).", "Together these used 9.0 vCPU-hours."]}}